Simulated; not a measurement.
{"formula": "CuAg5", "space_group": "C2/m", "property": "Bader charges", "method": {"name": "r²SCAN, with Bader's analysis of the density", "program": "our DFT code", "known_error": "In our tests on over 100 crystals, our DFT code's and VASP's mean charges of an element differed by 0.01 e in the median, and by about 0.3 e at most, in perchlorates, where our DFT code's match a calculation with all the electrons."}, "notes": ["A Bader charge is not an oxidation state: in a salt it's usually smaller, and in an alloy it also counts how the atoms share the space.", "Our own script averages the atoms' charges, and gives any maximum of the density on a bond between two like atoms of a non-metal or metalloid to those atoms.", "Electrons between the atoms, as in an electride, count as an atom's unless the density has a maximum there."], "structure": {"cell": {"a": 12.257, "b": 2.868, "c": 5.745, "beta": 103.39}, "sites": [["Cu", "2a", 0, 0, 0], ["Ag", "2c", 0, 0, 0.5], ["Ag", "4i", 0.3361, 0, 0.6747], ["Ag", "4i", 0.3393, 0, 0.1613]], "relaxed_in": "r²SCAN", "starting_structure": "a calculated one from the Open Quantum Materials Database"}, "values": {"mean_charges_e": {"Cu": 0.11, "Ag": -0.02}, "mean_basin_volumes_Å3": {"Cu": 13.5, "Ag": 17.0}}, "ground_state": {"method": "r²SCAN", "program": "our DFT code", "energy_above_hull_meV_per_atom": 59, "magnetic_order": "none"}, "notes_on_the_results": {"notes": ["The remaining notes are on the crystal's structure and ground state.", "Another structure of this formula, one from OQMD in space group P4/mmm, lies 14 meV per atom below the crystal."]}, "run_times": {"this_property": ["Our DFT code, r²SCAN single point with Bader charges (6 atoms, 972 k-points): 72 s on 4 vCPUs (Intel Xeon)."]}}